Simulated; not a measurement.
{"formula": "TaCoNi2", "space_group": "Pmmn", "property": "electric field gradients and quadrupole couplings", "method": {"name": "r²SCAN", "program": "our DFT code", "known_error": "In our tests on 74 crystals, none a known magnet or with a U, 83 quadrupole couplings lay typically 10% from the measured ones, but small ones can be far off, and in four salts with nearly degenerate d orbitals Fe's Mössbauer splittings were mostly 1.6 to 3 times too large."}, "notes": ["The gradients are for atoms at rest. Vzz is the tensor's principal value of largest size. A coupling is the size of eQVzz/h, for the isotope's tabulated quadrupole moment Q (Stone, IAEA, INDC(NDS)-0833, 2021).", "Spin–orbit coupling is left out, which can move the gradients at and beside Ta. In our tests it moved some heavy elements' by next to nothing, and Bi's in Bi₂Se₃ by over half.", "The gradient at Ni is less sure than the known error says. In our repeats of gradients over 0.3 × 10²¹ V/m² that passed our other checks, our DFT code's and VASP's sizes differed by over a quarter at 17 of 48 sites of Ni and 12 of 44 of Ir, against 4% of all others.", "The gradients are those of the magnetic state, whose order, uneven filling of the orbitals or slight distortion can give a site a gradient or an asymmetry that the structure's symmetry forbids. Where it makes a site's atoms differ, the largest is given. An NQR line leaves out the hyperfine field of that order, which would split it.", "The remaining notes are on the crystal's structure and ground state.", "r²SCAN puts the magnetic metals Cr, Fe and Co too low in energy beside many of their compounds, so one that has been made can seem unstable, most of all where that element is among its competing phases.", "r²SCAN can give a metal moments that are too large, or that the real one lacks, and can choose the wrong order."], "caution": "Some of these results are doubtful; see the notes after them.", "structure": {"origin_choice": 2, "cell": {"a": 4.171, "b": 5.089, "c": 4.547}, "sites": [["Ta", "2a", 0.25, 0.25, 0.1495], ["Co", "2b", 0.25, 0.75, 0.1881], ["Ni", "4e", 0.25, 0.003, 0.6569]], "relaxed_in": "r²SCAN", "starting_structure": "a calculated one from the Alexandria database"}, "values": {"sites": {"Ta": {"Vzz_1e21_V_per_m2": 6.67, "asymmetry": 0.43, "isotope": "181Ta", "quadrupole_coupling_size_MHz": 511, "highest_NQR_line_MHz": 107}, "Co": {"Vzz_1e21_V_per_m2": 2.48, "asymmetry": 0.17, "Vzz_axis": "along b (towards a neighbouring Ta)", "isotope": "59Co", "quadrupole_coupling_size_MHz": 25.1, "highest_NQR_line_MHz": 5.37}, "Ni": {"Vzz_1e21_V_per_m2": -1.01, "asymmetry": 0.78, "isotope": "61Ni", "quadrupole_coupling_size_MHz": 3.97, "highest_NQR_line_MHz": 2.17}}}, "ground_state": {"method": "r²SCAN", "program": "our DFT code", "energy_above_hull_meV_per_atom": 4, "magnetic_order": "antiferromagnetic"}, "notes_on_the_results": {"notes": ["By Löwdin's projections, Co's d orbitals hold 7.82 electrons, and dxy + dx²−y² − (dxz + dyz)/2 − dz² is −0.01, with z along the axis of Vzz. These counts move charge from anions to cations, so they compare only between sites with like neighbours, and to about 0.03 electron. A positive imbalance makes Vzz more positive, but uneven p orbitals, which aren't counted, often outweigh it.", "At Ta and Ni, a coarser mesh of k-points may change the gradient by up to a quarter, or by 0.04 × 10²¹ V/m² where it is small."]}, "run_times": {"this_property": ["Our DFT code, r²SCAN single point with electric field gradients, 2 runs (16 atoms, spin-polarised): 44 s (448 k-points) and 47 s (990 k-points) on 16 vCPUs.", "Our DFT code, r²SCAN single point (16 atoms, 448 k-points, spin-polarised): 49 s on 16 vCPUs (AMD EPYC).", "Together these used 37 vCPU-minutes."]}}